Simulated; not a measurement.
{"formula": "RbMnH4", "space_group": "C2/m", "property": "relaxed structure and formation energy", "method": {"name": "r²SCAN", "program": "dft", "known_error": "On magnetic metals in our tests, it missed measured formation enthalpies by 0.08 eV per atom and volumes by 2% on average. Its competing phases and elements may have used any of our builds. Put on one zero, their energies agreed within 0.13 meV per atom in nine of ten, but about one magnetic run in fifty ended in another state."}, "notes": ["The hull is built from a list of measured and predicted phases of these elements, in the same method. Most of those were relaxed by a learned potential and then loosely by DFT, which in a few left the potential's cell as it was.", "In our tests the cohesive energies of 22 transition metals missed by 0.4 eV per atom on average, and a compound carries its elements' errors in proportion.", "The formation energy leaves out zero-point energy, which matters with so much hydrogen.", "A label such as H1 counts that element's sites, in the structure's order.", "The formation energy is relative to bcc Rb, antiferromagnetic δ-Mn (lower in r²SCAN than its usual form) and H₂ molecules.", "Our list of phases has no other structure of this formula, so none was compared.", "r²SCAN can give a metal moments that are too large, or that the real one lacks, and can choose the wrong order."], "caution": "Some of these results are doubtful; see the notes after them.", "structure": {"cell": {"a": 11.315, "b": 6.122, "c": 4.884, "beta": 97.19}, "sites": [["Rb", "4i", 0.1869, 0, 0.2053], ["Mn", "4i", 0.4699, 0, 0.7212], ["H", "4g", 0, 0.3206, 0], ["H", "4i", 0.3198, 0, 0.748], ["H", "8j", 0.0759, 0.3441, 0.5774]], "relaxed_in": "r²SCAN", "before_relaxation": {"source": "a calculated one from the Alexandria database", "space_group": "C2/m", "cell": {"a": 11.495, "b": 6.067, "c": 4.426, "beta": 102.76}, "sites": [["Rb", "4i", 0.1808, 0, 0.1741], ["Mn", "4i", 0.4745, 0, 0.7321], ["H", "4g", 0, 0.2979, 0], ["H", "4i", 0.3393, 0, 0.763], ["H", "8j", 0.0817, 0.3377, 0.5677]]}}, "values": {"formation_energy_eV_per_atom": -0.09, "energy_above_hull_meV_per_atom": 79, "cohesive_energy_eV_per_atom": 2.31, "band_gap_eV": 0.0, "states_at_fermi_level_per_eV_per_atom": 0.03, "unenhanced_sommerfeld_coefficient_mJ_per_K2_per_mol_of_atoms": 0.08, "density_g_per_cm3": 2.86, "volume_Å3_per_atom": 13.98, "magnetic_order": "ferromagnetic", "kind_of_order_is_decided_in_this_method": false, "net_moment_μB_per_formula_unit": 3.0, "dimensions_of_bonding": 3, "is_polar": false, "nearest_neighbours_Å": {"Mn–H": 1.72, "Rb–H": 2.84}, "neighbours": {"Rb": "10 H at 2.84 to 3.14 Å", "Mn": "7 H (1 at 1.72, 4 at 1.75 and 2 at 1.77 Å)", "H1": "2 Mn at 1.75 Å (102° apart) and 2 Rb at 2.97 Å", "H2": "1 Mn at 1.72 Å and 4 Rb (1 at 2.84, 1 at 2.88 and 2 at 3.07 Å)", "H3": "2 Mn at 1.75 and 1.77 Å (84° apart) and 2 Rb at 2.92 and 3.14 Å"}, "shortest_distances_of_other_pairs_Å": {"Mn–Mn": 2.35, "Rb–Mn": 3.58}, "lowest_mixture_of_other_formulas": [{"formula": "Rb2MnH6", "space_group": "Fm-3m", "share_of_atoms": 0.75, "formation_energy_eV_per_atom": -0.212, "structure_is_from": "Alexandria"}, {"formula": "MnH2", "space_group": "Fm-3m", "share_of_atoms": 0.25, "formation_energy_eV_per_atom": -0.042, "structure_is_by_analogy": true}], "energy_above_that_mixture_meV_per_atom": 79}, "notes_on_the_results": {"notes": ["DFT reaches this structure both by itself and after a learned potential has taken the relaxation's first steps. No distortion of lower symmetry was looked for, except any that an order of spins or orbitals brings, so the crystal may be unstable against one.", "The states at the Fermi level are averaged over about 0.1 eV. Its bands overlap so little that this average may be what gives it most of them, so they and the Sommerfeld coefficient are only rough.", "Through its 7 H, Mn shares a face with 1 Mn, and an edge with 1 Mn. That count leaves out Rb.", "The magnetic order is undecided, since the lowest states are too close to rank with confidence.", "The gap depends on the order: in r²SCAN and on the same k-points, another state, with opposed spins and no net moment, has a gap of 0.22 eV.", "Any gap is under 0.05 eV, as the valence and conduction bands touch or nearly do.", "Its bands, in r²SCAN, touch or overlap only slightly, and that functional can close a real gap."]}, "run_times": {"relaxation_and_ground_state": ["The learned potential PET-OMat, first guess at the structure, which DFT may not use (12 atoms): 14 s on 4 vCPUs (AMD EPYC).", "r²SCAN single point, 8 runs (12 atoms): from 6 s (80 k-points, light settings) to 19 s (90 k-points, spin-polarised, light settings) on 4 vCPUs (Intel Xeon), summing to 90 s.", "r²SCAN single point, 41 runs (spin-polarised): from 4 s (12 atoms, 224 k-points, light settings) to 63 s (24 atoms, 320 k-points) on 16 vCPUs, summing to 9.3 min.", "r²SCAN relaxation, 8 runs (spin-polarised): from 6 s (12 atoms, 60 k-points, 6 steps) to 74 s (24 atoms, 120 k-points, 9 steps) on 16 vCPUs, summing to 4.5 min.", "r²SCAN single point (12 atoms, 80 k-points, spin-polarised, light settings): 38 s on 4 vCPUs (Intel Xeon).", "r²SCAN single point (24 atoms, 40 k-points, spin-polarised, light settings): 11 s on 16 vCPUs (Intel Xeon).", "r²SCAN single point with band energies, 4 runs (12 atoms, 640 k-points, spin-polarised): from 11 s (bands at 39 k-points) to 35 s (bands at 19 k-points) on 16 vCPUs, summing to 86 s.", "Together these used 4.3 vCPU-hours."]}}